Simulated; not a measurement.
{"formula": "Zr6NbPd5", "space_group": "Immm", "property": "electric field gradients and quadrupole couplings", "method": {"name": "r²SCAN", "program": "our DFT code", "known_error": "In our tests on 74 crystals, 83 quadrupole couplings of various elements lay typically 10% from the measured ones, and within 25% four times in five, though small ones can be far off."}, "notes": ["The gradients are for atoms at rest. Vzz is the tensor's principal value of largest size. A coupling is the size of eQVzz/h, for the isotope's tabulated quadrupole moment Q (Stone, IAEA, INDC(NDS)-0833, 2021). A site's number counts its element's sites in the structure's order."], "caution": "Some of these results are doubtful; see the notes after them.", "structure": {"cell": {"a": 4.758, "b": 6.622, "c": 14.285}, "sites": [["Zr", "4g", 0, 0.2512, 0], ["Zr", "8l", 0, 0.2492, 0.3351], ["Nb", "2b", 0, 0.5, 0.5], ["Pd", "2c", 0.5, 0.5, 0], ["Pd", "4i", 0, 0, 0.1645], ["Pd", "4j", 0.5, 0, 0.3246]], "relaxed_in": "r²SCAN", "starting_structure": "a calculated one from the Alexandria database"}, "values": {"sites": {"Zr1": {"Vzz_1e21_V_per_m2": -1.95, "asymmetry": 0.72, "isotope": "91Zr", "quadrupole_coupling_size_MHz": 8.31, "highest_NQR_line_MHz": 2.3}, "Zr2": {"Vzz_1e21_V_per_m2": -1.21, "asymmetry": 0.27, "isotope": "91Zr", "quadrupole_coupling_size_MHz": 5.16, "highest_NQR_line_MHz": 1.52}, "Nb": {"Vzz_1e21_V_per_m2": -0.57, "asymmetry": 0.24, "Vzz_axis": "along b", "isotope": "93Nb", "quadrupole_coupling_size_MHz": 4.37, "highest_NQR_line_MHz": 0.726}, "Pd1": {"Vzz_1e21_V_per_m2": -7.69, "asymmetry": 0.1, "isotope": "105Pd", "quadrupole_coupling_size_MHz": 123, "highest_NQR_line_MHz": 36.8}, "Pd2": {"Vzz_1e21_V_per_m2": 3.53, "asymmetry": 0.05, "isotope": "105Pd", "quadrupole_coupling_size_MHz": 56.4, "highest_NQR_line_MHz": 16.9}, "Pd3": {"Vzz_1e21_V_per_m2": -0.49, "asymmetry": 0.23, "isotope": "105Pd", "quadrupole_coupling_size_MHz": 7.83, "highest_NQR_line_MHz": 2.33}}}, "ground_state": {"method": "r²SCAN", "program": "our DFT code", "energy_above_hull_meV_per_atom": 78, "magnetic_order": "none"}, "notes_on_the_results": {"notes": ["At Nb, a coarser mesh of k-points changes the gradient by 24%.", "By Löwdin's projections, Nb's d orbitals hold 4.71 electrons, and dxy + dx²−y² − (dxz + dyz)/2 − dz² is −0.03, with z along the axis of Vzz. These counts move charge from anions to cations, so they compare only between sites with like neighbours, and to about 0.03 electron. A positive imbalance makes Vzz more positive, but uneven p orbitals, which aren't counted, often outweigh it.", "The gradient at Pd1, Pd2 and Pd3 is what is left of large parts that cancel. In our repeats of gradients over 0.3 × 10²¹ V/m² that passed our other checks, our DFT code's and VASP's sizes differed by over a quarter at 3 of 36 sites of Pd and 12 of 55 of Pt.", "At Zr1, Zr2, Pd1, Pd2 and Pd3, a coarser mesh of k-points may change the gradient by up to a quarter, or by 0.04 × 10²¹ V/m² where it is small."]}, "run_times": {"this_property": ["Our DFT code, r²SCAN single point with electric field gradients, 2 runs (12 atoms): 18 s (432 k-points) and 33 s (1,024 k-points) on 16 vCPUs (Intel Xeon).", "Our DFT code, r²SCAN single point (12 atoms, 432 k-points): 11 s on 16 vCPUs (AMD EPYC).", "Together these used 17 vCPU-minutes."]}}